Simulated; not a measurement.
{"formula": "ScHfB4", "space_group": "Immm", "property": "Bader charges", "method": {"name": "r²SCAN, with Bader's analysis of the density", "program": "our DFT code", "known_error": "In our tests on over 100 crystals, our DFT code's and VASP's mean charges of an element differed by 0.01 e in the median, and by about 0.3 e at most, in perchlorates, where our DFT code's match a calculation with all the electrons."}, "notes": ["A Bader charge is not an oxidation state: in a salt it's usually smaller, and in an alloy it also counts how the atoms share the space.", "Our own script averages the atoms' charges, and gives any maximum of the density on a bond between two like atoms of a non-metal or metalloid to those atoms.", "Electrons between the atoms, as in an electride, count as an atom's unless the density has a maximum there.", "The values leave out spin–orbit coupling."], "values": {"mean_charges_e": {"Sc": 1.57, "Hf": 1.71, "B": -0.82}, "mean_basin_volumes_Å3": {"Sc": 9.1, "Hf": 11.8, "B": 9.7}}, "structure": {"cell": {"a": 3.137, "b": 5.438, "c": 6.99}, "sites": [["Sc", "2a", 0, 0, 0], ["Hf", "2c", 0.5, 0.5, 0], ["B", "8l", 0, 0.3334, 0.2505]], "relaxed_in": "r²SCAN", "starting_structure": "a calculated one from the Open Quantum Materials Database"}, "ground_state": {"method": "r²SCAN", "program": "our DFT code", "energy_above_hull_meV_per_atom": 0, "magnetic_order": "none"}, "run_times": {"this_property": ["Our DFT code, r²SCAN single point with Bader charges (6 atoms, 1,536 k-points): 13 s on 4 vCPUs (AMD EPYC)."]}}